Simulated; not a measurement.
{"property": "energy of a planar fault", "host": "AlSb", "host_structure": "zinc-blende", "fault": "antiphase boundary on (1 1 0)", "condition": "+3% of normal strain", "series": ["The antiphase boundary on (1 1 0) in zinc-blende AlSb, by normal strain"], "definition": "The energy is the excess over the perfect crystal, for each unit of the fault's area. The two elements change places across the boundary, so that as built like atoms bond, as many of each. As it relaxed, its two sides moved 0.2 Å sideways from the ideal structure's. The strain lies along the normal, with the plane's lattice held, and the crystal free to shear. Every functional's energy is at r²SCAN's constant normal stress, and counts the work done against that, which is most of the strain's effect, so their agreement on it says little.", "method": "r²SCAN, with plane waves and PAW, in a periodic cell of 56 atoms with no vacuum, and two boundaries in its 63 Å. Its structure was searched for in the unstrained neutral crystal. The learned potential PET-MAD relaxed 4 shaken starts, and 4 in cells doubled in the plane. r²SCAN relaxed the ideal structure, the potential's lowest and a shake of the best, with the atoms and the cell's third vector free. No atom was added or removed. The best was then shaken and relaxed again with the normal strain, so a quite different form that this favours would be missed. The plane waves faded out smoothly about a cutoff of 300 eV, with Gaussian smearing of 0.01 eV, and energies are taken to zero width. It was relaxed on 6×5×1 k-points, and its energy is on 11×8×1. The DFT code's search for lower electronic states ran on each final structure, and included magnetic ones. HSE06, PBEsol and LDA repeated it as single points on r²SCAN's structures, at 300, 300 and 300 eV. The structures were scaled by 0.997 for PBEsol and 0.989 for LDA, which brings the pure host to that functional's own volume. HSE06 took the coarser mesh, and its energies add r²SCAN's change from that to the finer one. TASK gave band edges alone. There is no spin–orbit coupling, and no vibration or temperature. Neighbours are listed out to 3.26 Å, or to 1.22 times the nearest one's distance if that is more.", "known_errors": "Boundaries of this sort haven't been checked against measurements. Cells half as long again moved 14 faults' energies by 1.2 mJ/m² (0.5%) on average, and at most by 9 (2.5%). A search with about three times the starts changed none of 19 boundaries drawn at random. The effect of strain or of carriers hasn't been checked against measurements.", "fault_energy_mJ_per_m2": {"r2SCAN": 425, "HSE06": 412, "PBEsol": 375, "LDA": 394}, "agreement": "The methods agree on the sign. They span 50, or 12% of their mean size.", "band_edges": {"about": "These are one-electron levels of the repeated cell, with no exciton. Each shift is from the perfect crystal's edge, aligned by the atoms' potentials midway between faults, and a narrowing over the gap means that the bands overlap. r²SCAN looked for the edges at the crystal's valleys and along lines of the plane's zone, and the other functionals took its best k-points, which are in the cell's first two reciprocal vectors. A share is a level's within 4 Å of a fault's middle, where 29% of the atoms lie. A level that the fault binds weakly or repels depends on the faults' spacing. A shift away from the gap comes from the repetition, and a lone fault has none. Against 12 measured falls of an exciton's energy at stacking faults, HSE06's narrowing had a median error of 23% (0.03 eV). It was within 15% for six of seven faults in 4H-SiC and 78% too large for the (4,1) fault, and 31 to 52% too small in GaN, ZnO and GaAs. Other boundaries' levels weren't checked. Cells half as long again moved five narrowings by 0.02 eV (14%) on average, and more than doubled 3C-SiC's, which is polar.", "HSE06": {"perfect_gap_eV": 1.587, "narrowing_eV": 0.299, "last_filled_level": {"shift_eV": 0.129, "share_near_a_fault": 0.59, "k_in_the_plane": [0.0, 0.0]}, "first_empty_level": {"shift_eV": -0.17, "share_near_a_fault": 0.51, "k_in_the_plane": [0.5, 0.5]}}, "r2SCAN": {"perfect_gap_eV": 1.307, "narrowing_eV": 0.29, "last_filled_level": {"shift_eV": 0.139, "share_near_a_fault": 0.6, "k_in_the_plane": [0.0, 0.0]}, "first_empty_level": {"shift_eV": -0.151, "share_near_a_fault": 0.54, "k_in_the_plane": [0.5, 0.5]}}, "TASK": {"perfect_gap_eV": 1.958, "narrowing_eV": 0.418, "last_filled_level": {"shift_eV": 0.226, "share_near_a_fault": 0.65, "k_in_the_plane": [0.0, 0.0]}, "first_empty_level": {"shift_eV": -0.192, "share_near_a_fault": 0.65, "k_in_the_plane": [0.5, 0.5]}}, "agreement_on_the_narrowing": "The methods agree on the sign. They span 0.128, or 38% of their mean size."}, "at_the_fault_r2SCAN": {"energy_for_each_cell_of_the_plane_meV": 715.7, "area_of_that_cell_ang2": 26.99, "on_the_coarser_mesh_mJ_per_m2": 425, "expansion_along_the_normal_ang": 0.075, "nearest_inequivalent_atoms": [{"element": "Al", "height_ang": -3.41, "neighbours_ang": "2 Sb at 2.685, 1 Sb at 2.719, 1 Sb at 2.736"}, {"element": "Sb", "height_ang": -3.41, "neighbours_ang": "2 Al at 2.685, 1 Al at 2.709, 1 Al at 2.729"}, {"element": "Sb", "height_ang": -1.23, "neighbours_ang": "2 Al at 2.709, 1 Al at 2.736, 1 Sb at 2.873"}, {"element": "Al", "height_ang": -1.06, "neighbours_ang": "1 Al at 2.592, 2 Sb at 2.709, 1 Sb at 2.729"}]}, "perfect_crystal_r2SCAN": {"space_group": "F-43m (216)", "unstrained_cell_to_which_the_indices_refer": {"a_ang": 6.178, "b_ang": 6.178, "c_ang": 6.178, "alpha": 90.0, "beta": 90.0, "gamma": 90.0}, "bulk_modulus_at_fixed_shape_and_sites_GPa": 56, "unstrained_gap_eV": 1.5, "stress_xx_yy_zz_GPa_tension_positive": [0.6, 1.1, 2.9], "atoms": [{"element": "Al", "neighbours_ang": "2 Sb at 2.690, 2 Sb at 2.715", "bader_charge_e": 1.8}, {"element": "Sb", "neighbours_ang": "2 Al at 2.690, 2 Al at 2.715", "bader_charge_e": -1.8}]}, "structure_r2SCAN": {"space_group": "Pnnm (58)", "cell_ang": [[4.368, 0.0, 0.0], [0.0, 6.178, 0.0], [0.0, 0.0, 63.144]], "atoms_ang": ["Al 2.185 3.205 1.053", "Sb 0.001 4.774 1.056", "Al 0.001 0.115 3.307", "Sb 2.185 1.685 3.303", "Al 2.185 3.203 5.553", "Sb 0.001 4.773 5.557", "Al 0.001 0.114 7.809", "Sb 2.185 1.683 7.801", "Al 2.185 3.199 10.052", "Sb 0.001 4.768 10.060", "Al 0.001 0.132 12.300", "Sb 2.185 1.693 12.304", "Al 2.185 3.073 14.658", "Sb 0.001 4.666 14.488", "Sb 0.001 -0.020 16.943", "Al 2.185 1.574 16.772", "Sb 2.185 2.953 19.127", "Al 0.001 4.515 19.130", "Sb 0.001 -0.121 21.370", "Al 2.185 1.448 21.379", "Sb 2.185 2.963 23.630", "Al 0.001 4.533 23.622", "Sb 0.001 -0.126 25.874", "Al 2.185 1.443 25.878", "Sb 2.185 2.962 28.128", "Al 0.001 4.531 28.124", "Sb 0.001 -0.128 30.375", "Al 2.185 1.442 30.377", "Sb 2.185 2.961 32.628", "Al 0.001 4.531 32.625", "Sb 0.001 -0.127 34.875", "Al 2.185 1.442 34.878", "Sb 2.185 2.963 37.128", "Al 0.001 4.532 37.125", "Sb 0.001 -0.126 39.373", "Al 2.185 1.444 39.381", "Sb 2.185 2.968 41.632", "Al 0.001 4.537 41.624", "Sb 0.001 -0.136 43.876", "Al 2.185 1.426 43.872", "Sb 2.185 3.069 46.059", "Al 0.001 4.662 46.230", "Al 0.001 -0.016 48.344", "Sb 2.185 1.577 48.515", "Al 2.185 3.221 50.702", "Sb 0.001 4.782 50.699", "Al 0.001 0.110 52.950", "Sb 2.185 1.679 52.942", "Al 2.185 3.203 55.194", "Sb 0.001 4.772 55.202", "Al 0.001 0.114 57.450", "Sb 2.185 1.684 57.446", "Al 2.185 3.204 59.696", "Sb 0.001 4.774 59.700", "Al 0.001 0.116 61.949", "Sb 2.185 1.685 61.947"]}, "run_times": ["r²SCAN relaxation of the perfect crystal, in the DFT code (2 atoms): 8 s on 8 vCPUs (AMD EPYC).", "a search of a boundary's structures on the learned potential PET-MAD (56 atoms): 66 s on 16 vCPUs (AMD EPYC).", "r²SCAN relaxation of a fault, with single points of it and of the perfect crystal, in the DFT code (56 atoms): 586 s on 16 vCPUs (Intel Xeon).", "r²SCAN relaxation of a fault under its strain or carriers, with single points of it and of the perfect crystal, in the DFT code (56 atoms): 318 s on 16 vCPUs (AMD EPYC).", "HSE06 single points on r²SCAN's structures, in the DFT code (56 atoms): 1,093 s on 16 vCPUs (Intel Xeon).", "PBEsol search for the perfect crystal's volume, in the DFT code (2 atoms): 4 s on 8 vCPUs (AMD EPYC).", "PBEsol single points on r²SCAN's structures, in the DFT code (56 atoms): 153 s on 16 vCPUs (Intel Xeon).", "LDA search for the perfect crystal's volume, in the DFT code (2 atoms): 4 s on 8 vCPUs (AMD EPYC).", "LDA single points on r²SCAN's structures, in the DFT code (56 atoms): 87 s on 16 vCPUs (Intel Xeon).", "TASK single points on r²SCAN's structures, in the DFT code (56 atoms): 460 s on 16 vCPUs (Intel Xeon)."]}